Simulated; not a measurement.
{"formula": "Zn2Ti3O8", "space_group": "P4_332", "property": "Seebeck coefficient against doping and temperature", "of": {"carriers": "electrons"}, "method": {"name": "Boltzmann equation at a constant relaxation time, on HSE06's bands with spin–orbit coupling, as our own script fitted them to its levels and r²SCAN's", "program": "The DFT code and BoltzTraP2 26.3.1", "known_error": "In our only tests with gaps over 1 eV in r²SCAN, on three oxides and TiCoSb, whose gaps reach 2.2 eV, it fell short of all 14 measured coefficients, typically by a third. Our checks add no k-points between the lines that a note describes, so a value can occasionally be off by several times what they show, above all where many bands cross near an edge, as in a supercell."}, "notes": ["Each mass is that of one parabolic band with as many electrons and the same conductivity or Seebeck coefficient.", "While one sign of carrier conducts, the coefficient depends on how the relaxation time changes with energy, and not on its length. The second set of values has scattering in proportion to the density of states, which in doped crystals missed measurements by more, nearly always falling short, and sometimes had the wrong sign.", "The highest power factor is sought among the dopings of 10¹⁷ to 10²¹ per cm³ that give the coefficient the carriers' own sign, and leave the Fermi level within 0.5 eV of the gap.", "Doping only moves the Fermi level in the static crystal's bands, which is crude at 10²¹ per cm³. Phonon drag and polarons are left out, and whether the crystal can be so doped or so heated isn't calculated.", "The remaining notes are on the crystal's structure and ground state.", "In a wide-gap oxide of Ti, V, Nb, Ta, Mo or W, the gap in r²SCAN is typically 0 to 15% below the measured edge of absorption, by our tests."], "caution": "The crystal's structure or ground state is in some doubt; see the notes after the results.", "values": {"net_doping_per_cm3": [1e+18, 1e+19, 1e+20, 1e+21], "seebeck_coefficient_microvolt_per_K": {"300 K": [-478, -283, -114, -30], "600 K": [-572, -375, -188, -58], "900 K": [-630, -432, -240, -85]}, "seebeck_coefficient_with_scattering_by_density_of_states_microvolt_per_K": {"300 K": [-428, -234, -72, null], "600 K": [-513, -316, -131, -1], "900 K": [-565, -368, -176, -17]}, "conductivity_over_relaxation_time_1e18_per_ohm_m_s": {"300 K": [0.03, 0.29, 2.7, 18], "600 K": [0.026, 0.26, 2.5, 16], "900 K": [0.022, 0.22, 2.1, 14]}, "fermi_level_above_the_conduction_band_bottom_eV": {"300 K": [-0.08, -0.02, 0.08, 0.31], "600 K": [-0.22, -0.1, 0.04, 0.29], "900 K": [-0.38, -0.2, -0.01, 0.26]}, "conductivity_mass_in_electron_masses": {"300 K": [0.95, 0.96, 1.0, 1.6], "600 K": [1.1, 1.1, 1.1, 1.7], "900 K": [1.3, 1.3, 1.3, 2.0]}, "seebeck_mass_in_electron_masses": {"300 K": [0.89, 0.89, 0.91, 1.0], "600 K": [0.92, 0.92, 0.93, 0.99], "900 K": [0.96, 0.96, 0.97, 0.99]}, "highest_power_factor_over_relaxation_time_1e10_W_per_m_K2_s": {"300 K": 3.6, "600 K": 9.2, "900 K": 14}, "doping_at_that_power_factor_per_cm3": {"300 K": 7e+19, "600 K": 2e+20, "900 K": 3e+20}, "seebeck_coefficient_at_that_power_factor_microvolt_per_K": {"300 K": -138, "600 K": -148, "900 K": -160}, "gap_of_these_bands_eV": 4.41}, "structure": {"cell": {"a": 8.375}, "sites": [["Zn", "8c", 0.2565, 0.2565, 0.2565], ["Ti", "12d", 0.125, 0.3628, 0.8872], ["O", "8c", 0.3916, 0.3916, 0.3916], ["O", "24e", 0.1071, 0.1397, 0.3911]], "relaxed_in": "r²SCAN", "starting_structure": "a calculated one from the Open Quantum Materials Database"}, "ground_state": {"method": "r²SCAN", "program": "dft", "energy_above_hull_meV_per_atom": 0, "magnetic_order": "none"}, "notes_on_the_results": {"notes": ["The bands are r²SCAN's, corrected by a fit to HSE06's own levels at 26 k-points. Near the edges the fit misses a point that is left out of it by about 3 meV, on average.", "The bands have a gap of 4.41 eV, against a gap of 3.13 eV in r²SCAN with spin–orbit coupling.", "Within 0.3 eV of their bottom, the conduction bands have minima at Γ (one valley).", "The sums count the calculated bands' states within 1.2 eV of the band edges, with BoltzTraP2's limit on the Fermi function's argument (fd._FD_XMAX) set to 60. For the second set, our script finds the mean squared velocity at each energy in bins of 0.005 meV, on up to eight randomly shifted k-meshes.", "BoltzTraP2 interpolated the bands from 113 k-points that symmetry leaves distinct, and misses further points near the edges by about 2 meV. The crystal's lattice planes lie up to 8.4 Å apart, so each k-point near a band edge was put on a line of 20 across the zone, at right angles to those planes. As a check, the sums were repeated with lines of half as many, with other random shifts. That changes the given tables of Seebeck coefficients and conductivities by 5% or less, with a coefficient's size taken as at least 86 μV/K and at most 500. Any that it changes by over 5%, or doesn't give, is null, as is an axis's coefficient wherever its conductivity is. So is any mass or power factor that rests on one, or itself changes by over 10%, or whose best doping isn't settled.", "The remaining notes are on the crystal's structure and ground state.", "Learned potentials relaxed some other structures of this formula and put them higher, and DFT didn't calculate them, so one may still be lower."]}, "run_times": {"this_property": ["r²SCAN+SOC single point with band energies, 5 runs (52 atoms, 3×3×3 k-mesh): from 40 s (bands at 4 k-points) to 3.1 min (bands at 19 k-points) on 16 vCPUs (AMD EPYC), summing to 7.2 min.", "Gaussian-process model of a hybrid's correction to the bands, 3 runs: 1 to 2 s each on 4 vCPUs (Intel Xeon), summing to 5 s.", "HSE06+SOC single point with band energies, 4 runs (52 atoms, 2×2×2 k-mesh, light settings): from 13 min (bands at 4 k-points) to 18 min (bands at 6 k-points) on 8 vCPUs (AMD EPYC), summing to 66 min.", "r²SCAN+SOC single point with band energies, 3 runs (52 atoms, 3×3×3 k-mesh, bands at 32 k-points): 2.6 to 3.7 min each on 16 vCPUs (Intel Xeon), summing to 9.6 min.", "BoltzTraP2, band interpolation and Boltzmann transport, 2 runs (52 atoms, 112 bands): 52 s (48 irreducible k-points) and 61 s (113 irreducible k-points) on 4 vCPUs (AMD EPYC).", "BoltzTraP2, band interpolation and search for valleys (52 atoms, 112 bands, 23 irreducible k-points): 3 s on 4 vCPUs (AMD EPYC).", "Together these used 13 vCPU-hours."]}}